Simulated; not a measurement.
{"stack_from_the_bottom_up": "Rh(111) | MoSi2(110)", "subject": "The electrical resistance and the adhesion of a clean, sharp join of two conductors, as at the floor of a via in a chip's wiring.", "series": ["Sharp joins with Rh(111) (what changes is the other conductor, and with it the match of the lattices)", "Sharp joins with MoSi2(110) (what changes is the other conductor, and with it the match of the lattices)"], "method": {"structure": "Plane-wave PAW r²SCAN in our DFT code, at 0 K, with a smooth cutoff centred on 450 eV and no spin–orbit coupling. The slab has 30 atoms and 18 Å², with vacuum beyond it and a dipole correction. Its crystals share one plane lattice, at which each bulk was relaxed along the normal. Each lead's outer planes keep that bulk's spacing, and the upper ones move as one block. The rest was relaxed with 44 k-points in the plane and 0.2 eV of Gaussian smearing, without spin.", "search": "The learned potentials PET-MAD-XS and PET-MAD proposed forms, in 360 relaxations and short anneals. Those varied each crystal's translation and twin, and the number of each lead's atoms at its face (by whole formula units), which come from or go to its bulk. 2 of 2 independent searches ended within 0.01 J/m² of PET-MAD's lowest. r²SCAN relaxed 3 forms, and the lowest that kept both leads' crystals whole is given. The faces, their terminations and orientation, and the repeat were chosen, and not searched. The interfaces were kept sharp, so mixing and reaction weren't tried.", "resistance": "Landauer transmission at zero bias between two semi-infinite perfect crystals, from plane-wave PAW DFT in our DFT code, in r²SCAN, PBEsol and LAK (the meta-GGA of Lebeda, Aschebrock and Kümmel), all on one structure. The junction's potential comes from a slab of 60 atoms, with about 15 Å or more of each crystal, k-points that span 38 Å or more, a Gaussian smearing of 0.1 eV and no search for lower electronic states. Each crystal's potential comes from a bulk run of its own. The plane waves fade out smoothly around 450 eV in r²SCAN, 360 eV in PBEsol and 570 eV in LAK. The conductance per area, G, is averaged over the electrons' energies at 300 K, with the atoms at rest, and is summed over 1,589 inequivalent k-points in r²SCAN, which the program refined. With G₁ and G₂ the perfect crystals' ballistic conductances, the specific resistance is 1/G − (1/G₁ + 1/G₂)/2, a formula that takes the arriving electrons' directions to be randomised. 1 fΩ m² is 10⁻¹⁵ Ω m².", "adhesion": "The work of adhesion parts two materials. A bare lead is left with a perfect, pure face, for which any atoms come from or go to its bulk. Each half keeps the stack's plane lattice, and was shaken and relaxed by r²SCAN, with no search for reconstructions. The energies are single points with 84 k-points and 0.15 eV of smearing, extrapolated to none, each with a search for lower electronic states, which tries other magnetic orders in r²SCAN only. PBEsol and RPBE use r²SCAN's structures, scaled evenly to their own mean volume of the two leads."}, "checks_and_errors": {"resistance": "This method missed its lab check. On sharp joins of 27 pairs of elemental metals, the main method differed from the resistances measured in cold, mostly sputtered multilayers by a factor of 1.8 on average, with 16 too high, and several off by over threefold. A magnet counted by a quarter of the sum of its two spins' resistances. Without the 4 pairs that mix most in those samples the mean factor was 1.6. Where two pairs' measurements differ by over 75%, it ordered them rightly 83% of the time. Through a layer of h-BN it was many orders of magnitude under the one measurement, whose transferred sheet may not have been in clean contact. We found no usable measurement for a conducting liner, a residue or a compound's join. As a second code, SIESTA with TBtrans repeated 88 of our smaller junctions in PBEsol, on the same structures and by the same formula. Of those, 53 had a liner or residue, and 81 were drawn at random. It gave no result on 2 more. It hadn't finished 2 more. Our DFT code's whole resistance differed from SIESTA's by a median 1.9%, and by at most 17%.", "adhesion": "Works of adhesion missed our lab check, on 12 similar pairs, nearly all with Cu. Clean cells at 0 K differed from the measurements, most of which were made hot, by 99% of their size on average (10 too high).", "our_tests_of_these_stacks": "In 12 stacks, longer leads with refined k-points moved the resistance by under 4%, but by 9% through graphene. In eight, denser k-points moved the work by under 1%. Relaxing 4 Å more of each lead moved the work by up to 3%, and the resistance by up to 4% in six joins and by 5, 9 and 21% through three crystalline films. In 12 joins drawn at random, a search of twice the effort from another seed found a form over 0.01 J/m² lower once, by 0.02 J/m². Another orientation can change both values far more. ", "limits": "A real join is often rough, mixed or contaminated. A small repeat has no widely spaced misfit dislocations, and fixes the crystals' orientation and strain."}, "layers_in_r²SCAN": {"lower Rh": {"crystal": "fcc", "surface_cells": 3, "principal_strains_in_the_plane_percent": [-1.4, -1.5], "strain_along_the_normal_percent": 0.8}, "upper MoSi2": {"crystal": "C11b", "surface_cells": 1, "principal_strains_in_the_plane_percent": [1.6, 1.4], "strain_along_the_normal_percent": -0.5, "least_angle_between_its_closest_rows_and_those_of_the_crystal_below_deg": 0}, "atoms_added_to_the_lower_and_the_upper_lead's_perfect_face": [0, 0]}, "resistance": {"by_method": {"r²SCAN": {"specific_resistance_fOhm_m2": 12.7, "conductance_per_fOhm_m2": 0.0579, "perfect_crystal's_ballistic_conductance_per_fOhm_m2": {"lower Rh": 2.25, "upper MoSi2": 0.115}, "percent_of_channels_reflected": {"lower Rh": 97.4, "upper MoSi2": 49.8}, "percent_that_must_reflect_for_want_of_a_channel_at_the_same_wavevector_of_this_cell": {"lower Rh": 95.0, "upper MoSi2": 0.0}, "program's_estimate_of_the_k_sum's_error_in_the_conductance_percent": 0.9}, "PBEsol": {"specific_resistance_fOhm_m2": 11.9, "conductance_per_fOhm_m2": 0.06189, "perfect_crystal's_ballistic_conductance_per_fOhm_m2": {"lower Rh": 2.26, "upper MoSi2": 0.123}, "percent_of_channels_reflected": {"lower Rh": 97.3, "upper MoSi2": 49.8}, "percent_that_must_reflect_for_want_of_a_channel_at_the_same_wavevector_of_this_cell": {"lower Rh": 95.0, "upper MoSi2": 0.0}, "program's_estimate_of_the_k_sum's_error_in_the_conductance_percent": 0.9}, "LAK": {"specific_resistance_fOhm_m2": 13.8, "conductance_per_fOhm_m2": 0.05338, "perfect_crystal's_ballistic_conductance_per_fOhm_m2": {"lower Rh": 2.27, "upper MoSi2": 0.106}, "percent_of_channels_reflected": {"lower Rh": 97.6, "upper MoSi2": 49.6}, "percent_that_must_reflect_for_want_of_a_channel_at_the_same_wavevector_of_this_cell": {"lower Rh": 95.0, "upper MoSi2": 0.0}, "program's_estimate_of_the_k_sum's_error_in_the_conductance_percent": 0.9}}, "range_across_methods_as_percent_of_their_mean": 14.9, "what_it_adds_to_a_via_of_10_by_10_nm_in_r²SCAN_ohm": 127, "specific_resistance_if_the_join_scattered_every_electron_at_random_from_r²SCAN's_leads_fOhm_m2": 4.55}, "adhesion": {"lower Rh | upper MoSi2": {"work_of_adhesion_J_m2": {"r²SCAN": 4.64, "PBEsol": 4.94, "RPBE": 3.94}, "work_functions_of_the_parted_faces_in_r²SCAN_eV": {"lower half": 5.19, "upper half": 4.15}}}, "with_copper_for_comparison": {"Cu(111) | Rh(111)": {"specific_resistance_fOhm_m2": {"r²SCAN": 0.422, "PBEsol": 0.427, "LAK": 0.418}, "work_of_adhesion_J_m2": {"r²SCAN": 3.27, "PBEsol": 3.48, "RPBE": 2.46}}, "Cu(111) | MoSi2(110)": {"specific_resistance_fOhm_m2": {"r²SCAN": 14.8, "PBEsol": 13.5, "LAK": 16.3}, "work_of_adhesion_J_m2": {"r²SCAN": 2.84, "PBEsol": 3.14, "RPBE": 2.22}}}, "bonds_and_charges_in_r²SCAN": {"lower Rh | upper MoSi2": {"spacing_of_the_two_first_layers_A": 2.13, "their_ranges_of_heights_A": [0.34, 0.07], "pairs_of_the_two_materials": {"Rh-Si": {"shortest_A": 2.34, "within_3.04_A": {"per_nm2": 21.9, "mean_A": 2.44}}, "Rh-Mo": {"shortest_A": 2.65, "within_3.44_A": {"per_nm2": 21.9, "mean_A": 2.83}}}, "atoms_at_the_interface": {"lower Rh": {"Rh": {"atoms": 3, "mean_bader_charge_e": -0.31, "mean_hirshfeld_moment_muB": -0.01}}, "upper MoSi2": {"Mo": {"atoms": 1, "mean_bader_charge_e": 0.38, "mean_hirshfeld_moment_muB": 0.0}, "Si": {"atoms": 2, "mean_bader_charge_e": 0.28, "mean_hirshfeld_moment_muB": 0.0}}}}, "the leads' deeper relaxed planes": {"lower Rh": {"Rh": {"atoms": 6, "mean_bader_charge_e": 0.0, "mean_hirshfeld_moment_muB": -0.05}}, "upper MoSi2": {"Mo": {"atoms": 2, "mean_bader_charge_e": 0.21, "mean_hirshfeld_moment_muB": 0.0}, "Si": {"atoms": 4, "mean_bader_charge_e": -0.1, "mean_hirshfeld_moment_muB": 0.0}}}, "net_bader_charge_e_per_nm2": {"lower Rh": -5.3, "upper MoSi2": 5.3}}, "notes": ["In r²SCAN, PBEsol and LAK: a crystal has few channels. ", "r²SCAN found moments of up to 0.2 μB in the stack and 0.3 μB in the lower half, counting the slab's far faces. The other methods' single points lost them, so those moments may be an artefact of r²SCAN."], "structure": {"about": "The relaxed slab. Its first 6 atoms and its next 6 are perfect crystal, which the lower and the upper lead continue.", "cell_A": [[4.5914, 0.0, 0.0], [-2.2957, 3.9701, 0.0], [0.0, 0.0, 34.0]], "atoms_A": [["Rh", -0.769, 1.323, 8.712], ["Rh", 1.527, 0.0, 8.712], ["Rh", 1.527, 2.647, 8.712], ["Rh", -1.535, 2.647, 6.5], ["Rh", 0.761, 1.323, 6.5], ["Rh", 3.057, 0.0, 6.5], ["Mo", 2.647, 2.042, 24.28], ["Si", 0.351, 3.345, 24.28], ["Si", 0.351, 0.738, 24.28], ["Mo", 0.351, 2.042, 26.533], ["Si", 2.647, 3.345, 26.533], ["Si", 2.647, 0.738, 26.533], ["Rh", 1.526, 2.697, 15.293], ["Rh", 3.789, 1.347, 15.293], ["Rh", 1.506, 0.037, 15.636], ["Rh", -1.522, 2.652, 13.102], ["Rh", 0.77, 1.305, 13.128], ["Rh", 0.745, 3.958, 13.097], ["Rh", 2.294, 3.964, 10.907], ["Rh", 0.003, 2.637, 10.885], ["Rh", 2.298, 1.32, 10.904], ["Mo", 0.355, 2.042, 17.584], ["Si", 2.578, 3.348, 17.518], ["Si", 2.716, 0.738, 17.515], ["Mo", 2.647, 2.039, 19.783], ["Si", 0.348, 3.349, 19.771], ["Si", 0.355, 0.731, 19.773], ["Mo", 0.352, 2.04, 22.038], ["Si", 2.646, 3.345, 22.026], ["Si", 2.648, 0.735, 22.027]]}, "run_times": ["r²SCAN relaxation of a bulk crystal, in our DFT code (1 atoms): 4 s on 8 vCPUs (AMD EPYC).", "r²SCAN relaxation of a bulk crystal, in our DFT code (3 atoms): 11 s on 16 vCPUs (AMD EPYC).", "r²SCAN relaxation of the bulk crystals on their common plane lattice, in our DFT code (3 atoms): 55 s on 16 vCPUs (Intel Xeon 6975P-C).", "search for the stack's forms with the learned potentials PET-MAD-XS and PET-MAD, 2 runs (30 atoms): 184 to 185 s each on 16 vCPUs (AMD EPYC).", "r²SCAN relaxation of the stack, in our DFT code, 3 runs (30 atoms): 76 to 176 s each on 16 vCPUs (Intel Xeon).", "r²SCAN single point, in our DFT code, 3 runs (15 to 30 atoms): 148 to 1,131 s each on 16 vCPUs (AMD EPYC, Intel Xeon).", "r²SCAN relaxation of one of the parted halves, in our DFT code, 2 runs (15 atoms): 14 to 19 s each on 16 vCPUs (AMD EPYC, Intel Xeon).", "PBEsol relaxation of a bulk crystal, in our DFT code (1 atoms): 9 s on 8 vCPUs (AMD EPYC).", "PBEsol relaxation of a bulk crystal, in our DFT code (3 atoms): 13 s on 16 vCPUs (AMD EPYC).", "PBEsol single point, in our DFT code, 3 runs (15 to 30 atoms): 63 to 130 s each on 16 vCPUs (Intel Xeon).", "RPBE relaxation of a bulk crystal, in our DFT code (1 atoms): 6 s on 8 vCPUs (AMD EPYC).", "RPBE relaxation of a bulk crystal, in our DFT code (3 atoms): 14 s on 16 vCPUs (AMD EPYC).", "RPBE single point, in our DFT code, 3 runs (15 to 30 atoms): 65 to 85 s each on 16 vCPUs (AMD EPYC, Intel Xeon).", "r²SCAN transmission in our DFT code, 2 runs (60 atoms): 295 to 2,750 s each on 16 vCPUs (AMD EPYC, Intel Xeon).", "PBEsol transmission in our DFT code, 2 runs (60 atoms): 232 to 3,184 s each on 16 vCPUs (AMD EPYC, Intel Xeon).", "LAK transmission in our DFT code, 2 runs (60 atoms): 644 to 1,232 s each on 16 vCPUs (Intel Xeon)."]}